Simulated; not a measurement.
{"property": "adsorption energy", "adsorbate": "Hf(OMe)4", "adsorbate_name": "tetramethoxohafnium", "adsorbate_formula": "C4H12HfO4", "surface": "Mo(110), with half a layer of O in threefold hollows (2×1)", "series": ["Adsorption of compounds of Hf on Mo(110), with half a layer of O in threefold hollows (2×1), changing the ligands", "Adsorption of Hf(OMe)4 on metals with adsorbed O, changing the metal, with its usual cover of O", "Adsorption of Hf(OMe)4 on the metals, nitrides and oxides that meet in selective deposition, changing the surface"], "definition": "The energy of the slab with one adsorbate, less those of the relaxed clean slab and the free adsorbate, so that a negative one means binding. It has no zero-point, thermal or spin–orbit term.", "method": "Plane-wave PAW DFT, with a dipole correction and Gaussian smearing of 0.2 eV, extrapolated to none. r²SCAN+rVV10 relaxed the slabs at a cutoff of 570 eV with a Γ-centred 3×3 mesh. rev-vdW-DF2 and vdW-DF2 each relaxed the lowest structure and its references again, with no search of its own (so a looser form may be lower in it) and with the slab scaled to its own lattice, at 510 eV (570 for vdW-DF2). The free adsorbate is in a box, at Γ with 0.01 eV of smearing, relaxed from a conformer that the learned potential OrbMol chose. The DFT code's cutoffs are the middle of a smooth edge, and its single points have its search for lower electronic states. The slab's runs have no spin.", "slab": "The slab was cut from the bulk crystal, with 4 atomic layers. The lowest 2 are held at the bulk's places. Its cell has 64 Mo and 8 O, and one adsorbate on one side, which is 0.89 per nm².", "search": "The learned potential PET-MAD with D3 and another learned potential proposed poses from 240 starts and 48 further moves. DFT took a few steps in 10 trials, and went on to relax 4. The search was for the whole molecule, and didn't look for its reactions, whose products may lie much lower. Starts were put in contact, so a barrier may lie between the gas and a structure here.", "known_errors": "This sort of face wasn't checked against measurements. On others r²SCAN+rVV10 mostly bound small adsorbates too strongly, with mean errors of 23% for atoms, radicals and CO on bare metals, 31% for other molecules there and 41% on bare conducting compounds. Against the RPA on its own structures, on Cu, Ru, Mo and TiN, r²SCAN+rVV10 bound molecules more strongly by 0.42 eV on average (44%, in 38 cases), and atoms and radicals by 0.45 eV (12%, in 17). rev-vdW-DF2 did so by 21% and 13%. In 70 random cases, two searches that were at least as thorough as this one differed by over 0.05 eV in five (by up to 1.2 eV, or about 50%), and in a sixth only one of them found a minimum with the molecule whole. So a lower structure is missed in a few per cent or more. In 25 cases, 1.3 to 2 times the area moved the energy by 0.02 eV on average (1%), and 0.19 at most. On ten metallic faces two more held layers moved CO's and O's energies by 0.06 eV on average (2%), and by 0.13 at most.", "notes": ["The pattern of O is borrowed from W(110).", "The energies count from a single molecule, but its vapour can be largely dimers or larger clusters, from which it would bind less strongly."], "adsorption_energy_eV": {"r²SCAN+rVV10": -2.85, "rev-vdW-DF2": -2.35, "vdW-DF2": -2.01}, "agreement": "The 3 functionals agree on the sign. They span 0.84 eV, or 29% of r²SCAN+rVV10's value.", "log10_of_the_desorption_rate_per_s": {"about": "Only an estimate, which takes the binding energy for the barrier. Its prefactor of 1e16 per second is assumed, and could be off by two or three powers of ten. Each 0.1 eV of error in the energy is about another, and r²SCAN+rVV10 mostly binds too strongly, so the true rate is probably higher, and may lie outside the range. A reaction may come first.", "150 °C": {"r²SCAN+rVV10": -18, "range_over_the_functionals": [-18, -8]}, "300 °C": {"r²SCAN+rVV10": -9, "range_over_the_functionals": [-9, -2]}}, "in_r²SCAN+rVV10": {"geometry": {"about": "A bond here is a distance within 0.4 Å of the sum of two covalent radii, or 0.3 Å with H.", "binding": "Its Hf is bonded to 2 O of the surface; 1 of its O is bonded to 1 Mo of the surface; 1 of its O is bonded to 2 Mo of the surface.", "bonds_to_the_surface": {"adsorbate Hf (which had bonds to 4 O) to surface O (which had bonds to 3 Mo)": {"ang": [2.2, 2.23], "bond_index_ICOBI": [0.38, 0.34]}, "adsorbate O (which had bonds to 1 C and 1 Hf) to surface Mo (which had 1 O among its neighbours)": {"ang": [2.19, 2.52], "bond_index_ICOBI": [0.35, 0.17]}, "adsorbate O (which had bonds to 1 C and 1 Hf) to surface Mo (which had 2 O among its neighbours)": {"ang": [2.36], "bond_index_ICOBI": [0.2]}}, "height_of_its_lowest_O_over_the_outermost_O_ang": 0.94, "its_most_changed_bonds_free_and_adsorbed_ang": {"Hf–O": [[1.916, 2.209], [1.916, 2.105], [1.916, 1.911], [1.916, 1.92]], "C–O": [[1.392, 1.448], [1.392, 1.429], [1.391, 1.401], [1.391, 1.399]]}, "largest_move_in_the_slab_but_for_H_ang": {"Mo": 0.24}, "shortest_distance_to_its_periodic_images_ang": 4.1}, "parts_of_the_energy_eV": {"straining_the_slab": 0.56, "straining_the_adsorbate": 1.66, "between_its_periodic_images_without_the_slab": 0.0, "joining_the_two_in_those_shapes": -5.07}, "rVV10's_term_within_the_whole_eV": -0.93, "bader_charges_e": {"net_on_the_adsorbate's_atoms": 0.12, "at_its_closest_bonds_before_and_after": {"adsorbate Hf (which had bonds to 4 O)": [2.65, 2.67], "surface O (which had bonds to 3 Mo)": [-1.09, -1.23], "surface Mo (which had 2 O among its neighbours)": [0.62, 0.64], "adsorbate O (which had bonds to 1 C and 1 Hf)": [-1.27, -1.22]}}, "dipole_of_the_free_adsorbate_debye": 0.01, "work_function_clean_and_covered_eV": [5.17, 4.28], "d_band_centre_of_the_clean_site_from_the_fermi_level_eV": {"Mo": -0.37}, "other_relaxed_structures": [{"binding": "Its Hf is bonded to 2 O of the surface; 1 of its O is bonded to 2 Mo of the surface; 1 of its O is bonded to 1 Mo of the surface.", "closest_bonds": ["adsorbate Hf (which had bonds to 4 O) to surface O (which had bonds to 3 Mo), 2.15 Å", "adsorbate Hf (which had bonds to 4 O) to surface O (which had bonds to 3 Mo), 2.28 Å"], "energy_from_the_same_zero_eV": -2.84}, {"binding": "Its Hf is bonded to 1 Mo and 1 O of the surface; 1 of its O is bonded to 1 Mo of the surface; 1 of its O is bonded to 2 Mo of the surface.", "closest_bonds": ["adsorbate Hf (which had bonds to 4 O) to surface O (which had bonds to 3 Mo), 2.29 Å", "adsorbate O (which had bonds to 1 C and 1 Hf) to surface Mo (which had 1 O among its neighbours), 2.16 Å"], "energy_from_the_same_zero_eV": -2.58}], "structure": {"about": "In Å, from the slab's nearest atom, with z along the outward normal.", "cell_ang": [[10.891, 0.0, 0.0], [-3.63, 10.268, 0.0], [0.0, 0.0, 32.0]], "adsorbate": ["Hf -4.91 -1.25 1.76", "C -5.37 1.54 3.29", "O -5.15 0.19 3.00", "H -6.05 1.64 4.14", "H -4.42 2.02 3.56", "H -5.79 2.07 2.43", "C -4.64 -4.13 3.24", "O -4.74 -2.77 2.91", "H -5.61 -4.50 3.59", "H -4.32 -4.72 2.37", "H -3.91 -4.26 4.05", "C -2.46 0.38 1.69", "O -2.92 -0.76 0.93", "H -3.00 1.30 1.40", "H -1.39 0.53 1.54", "H -2.65 0.21 2.75", "C -7.83 -2.15 1.96", "O -6.90 -1.48 1.11", "H -8.80 -1.65 1.92", "H -7.97 -3.19 1.65", "H -7.46 -2.13 2.99"], "nearest_atoms_of_the_slab": ["O 0.00 0.00 0.00", "Mo -6.97 -0.91 -1.00", "O -4.59 -2.55 0.00", "O -5.35 0.10 0.04", "Mo -4.00 -0.84 -1.17", "O -10.05 -2.59 -0.03", "O -3.68 -5.12 -0.02", "Mo -1.48 -0.89 -1.12", "O -6.39 2.58 -0.04", "O -0.92 2.57 -0.04", "Mo -2.35 1.80 -1.26", "O -9.14 -5.15 -0.03", "Mo -8.63 -3.53 -1.17", "Mo -6.03 -3.42 -1.25", "Mo -9.51 -0.96 -1.15", "Mo -4.96 1.67 -1.19", "Mo 0.49 1.61 -1.15", "Mo -3.18 -3.50 -1.17", "Mo -5.09 -5.97 -1.20"]}}, "as_the_other_functionals_relaxed_it": {"rev-vdW-DF2": {"lattice_longer_by_percent": 0.1, "bond_from_its_Hf_to_O_ang": 2.22}, "vdW-DF2": {"lattice_longer_by_percent": 2.7, "binding": "Its Hf is bonded to 2 O of the surface; 1 of its O is bonded to 1 Mo of the surface.", "bond_from_its_Hf_to_O_ang": 2.31}}, "orbital_levels_from_the_vacuum_eV": {"about": "An empty level within 1.2 eV of the vacuum is left out.", "r²SCAN+rVV10": {"free_adsorbate": {"highest_filled": -6.27}}}, "runs_below": "They are those on the slab with its adsorbate, and any that ran out of memory. The references' had like inputs, and are left out with their warnings. The first steps were stopped after six on purpose, which the DFT code can call a failure.", "run_times": ["run in the DFT code that needed more memory, 10 runs: 59 to 591 s each on 8 vCPUs (AMD EPYC).", "relaxations with a learned potential, and not DFT (93 atoms): 59 s on one shared H100.", "search for poses with the learned potential PET-MAD-S 1.6.0 and D3 (93 atoms): 924 s on 16 vCPUs (Intel Xeon).", "r²SCAN+rVV10 first steps from several poses in the DFT code, 3 runs (93 atoms): 757 to 1,631 s each on 16 vCPUs (AMD EPYC).", "r²SCAN+rVV10 relaxation, 4 runs (93 atoms): 642 to 1,392 s each on 16 vCPUs (AMD EPYC).", "r²SCAN+rVV10 single point, 3 runs (93 atoms): 302 to 488 s each on 16 vCPUs (AMD EPYC).", "rev-vdW-DF2 relaxation (93 atoms): 667 s on 8 vCPUs (AMD EPYC).", "rev-vdW-DF2 single point (93 atoms): 71 s on 16 vCPUs (AMD EPYC).", "vdW-DF2 relaxation (93 atoms): 893 s on 16 vCPUs (AMD EPYC).", "vdW-DF2 single point (93 atoms): 95 s on 16 vCPUs (AMD EPYC)."]}